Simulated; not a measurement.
{"formula": "CoTi2S4", "space_group": "Fd-3m", "property": "band gap", "method": {"name": "HSE06, without phonons or spin–orbit coupling", "program": "dft", "known_error": "In our tests on 44 magnetic insulators of 3d metals, HSE06 missed the measured gap, mostly an edge of absorption, by 0.7 eV on average, and was usually too wide."}, "notes": ["The least direct gap is taken within one spin.", "HSE06 can open a false gap in a magnetic chalcogenide, pnictide or intermetallic compound of V, Cr, Fe, Co or Ni that is really a metal, or make a real gap far too wide: in one of our tests three times the measured one.", "The remaining notes are on the crystal's structure and ground state.", "Without a U, r²SCAN can turn an insulating sulfide or selenide with moments into a metal, as r²SCAN did GaV₄S₈ in our tests, though most such metals had no gap in HSE06 either.", "r²SCAN can give a metal moments that are too large, or that the real one lacks, and can choose the wrong order."], "structure": {"origin_choice": 2, "cell": {"a": 10.037}, "sites": [["Co", "8a", 0.125, 0.125, 0.125], ["Ti", "16d", 0.5, 0.5, 0.5], ["S", "32e", 0.2543, 0.2543, 0.2543]], "relaxed_in": "r²SCAN", "starting_structure": "a calculated one from the Alexandria database"}, "values": {"band_gap_eV": 0.75, "gap_type": "indirect", "valence_top_at": "X", "conduction_bottom_at": "Γ", "least_direct_gap_eV": 1.01, "least_direct_gap_at": "Γ"}, "ground_state": {"method": "r²SCAN", "program": "dft", "energy_above_hull_meV_per_atom": 30, "band_gap_eV": 0.0, "magnetic_order": "ferrimagnetic"}, "notes_on_the_results": {"notes": ["Both edges belong to the minority spin.", "The structure was relaxed as a metal's, since r²SCAN leaves it no gap.", "The remaining notes are on the crystal's structure and ground state.", "The crystal lies 30 meV per atom above another structure of this formula, one from the Materials Project in space group C2/m."]}, "run_times": {"this_property": ["HSE06 single point with band energies, 2 runs (14 atoms, 4×4×4 k-mesh, bands at 2 k-points, spin-polarised): 39 to 46 s each on 16 vCPUs (AMD EPYC).", "PBEsol+U single point, 2 runs (14 atoms, 2×2×2 k-mesh, spin-polarised): 5 to 7 s each on 4 vCPUs (AMD EPYC).", "PBEsol+U search for the lowest filling of the orbitals (14 atoms, 2×2×2 k-mesh, spin-polarised, light settings): 32 s on 4 vCPUs (AMD EPYC).", "Together these used 26 vCPU-minutes."]}}